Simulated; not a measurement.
{"formula": "CaMgTi2O6", "space_group": "R3", "property": "relaxed structure and formation energy", "method": {"name": "r²SCAN", "program": "dft", "known_error": "On oxides and halides in our tests, it missed measured formation enthalpies by 0.07 eV per atom and volumes by 1% on average. Its competing phases and elements may have used any of our builds. Put on one zero, their energies agreed within 0.13 meV per atom in nine of ten, but about one magnetic run in fifty ended in another state."}, "notes": ["A learned potential took the relaxation's first steps, and DFT finished it. No distortion of lower symmetry was looked for, except any that an order of spins or orbitals brings, so the crystal may be unstable against one.", "The hull is built from a list of measured and predicted phases of these elements, in the same method. Most of those were relaxed by a learned potential and then loosely by DFT, which in a few left the potential's cell as it was.", "In our tests the cohesive energies of 22 transition metals missed by 0.4 eV per atom on average, and a compound carries its elements' errors in proportion.", "A label such as Ti1 counts that element's sites, in the structure's order.", "The formation energy is relative to fcc Ca, hcp Mg, ω-Ti (lower in r²SCAN than its usual form) and O₂ molecules.", "Our list of phases has no other structure of this formula, so none was compared.", "In a wide-gap oxide of Ti, V, Nb, Ta, Mo or W, the gap in r²SCAN is typically 0 to 15% below the measured edge of absorption, by our tests."], "values": {"formation_energy_eV_per_atom": -3.311, "energy_above_hull_meV_per_atom": 33, "cohesive_energy_eV_per_atom": 6.33, "band_gap_eV": 4.0, "gap_is_direct": false, "least_direct_gap_eV": 4.01, "density_g_per_cm3": 3.84, "volume_Å3_per_atom": 11.07, "magnetic_order": "none", "dimensions_of_bonding": 3, "is_polar": true, "nearest_neighbours_Å": {"Ti–O": 1.86, "Mg–O": 2.07, "Ca–O": 2.26}, "neighbours": {"Ca": "6 O (3 at 2.26 and 3 at 2.42 Å) [CaO₆ octahedron, angles 72 to 109°; 3 more O at 3.15 Å]", "Mg": "6 O (3 at 2.07 and 3 at 2.16 Å) [MgO₆ octahedron, angles 74 to 100°]", "Ti1": "6 O (3 at 1.89 and 3 at 2.08 Å) [TiO₆ octahedron, angles 77 to 104°]", "Ti2": "6 O (3 at 1.86 and 3 at 2.11 Å) [TiO₆ octahedron, uneven bonds, angles 79 to 99°]", "O1": "2 Ti at 1.86 and 2.08 Å, 1 Mg at 2.16 Å and 1 Ca at 2.26 Å", "O2": "2 Ti at 1.89 and 2.11 Å, 1 Mg at 2.07 Å and 1 Ca at 2.42 Å"}, "shortest_distances_of_other_pairs_Å": {"Mg–Ti": 3.0, "Ti–Ti": 3.04, "Ca–Mg": 3.1, "Ca–Ti": 3.12}, "lowest_mixture_of_other_formulas": [{"formula": "CaTiO3", "space_group": "Pnma", "share_of_atoms": 0.5, "formation_energy_eV_per_atom": -3.447, "structure_is_from": "the Materials Project"}, {"formula": "MgTiO3", "space_group": "R-3", "share_of_atoms": 0.5, "formation_energy_eV_per_atom": -3.241, "structure_is_from": "the Materials Project"}], "energy_above_that_mixture_meV_per_atom": 33}, "structure": {"cell": {"a": 5.182, "c": 14.279}, "sites": [["Ca", "3a", 0, 0, 0], ["Mg", "3a", 0, 0, 0.2767], ["Ti", "3a", 0, 0, 0.487], ["Ti", "3a", 0, 0, 0.7812], ["O", "9b", 0.0156, 0.4181, 0.0527], ["O", "9b", 0.0248, 0.6805, 0.5417]], "relaxed_in": "r²SCAN", "before_relaxation": {"source": "a calculated one, made by putting other elements into a structure from the Materials Project or the Crystallography Open Database and relaxing it with the learned potential PET-OMat", "space_group": "R3", "cell": {"a": 5.237, "c": 14.402}, "sites": [["Ca", "3a", 0, 0, 0], ["Mg", "3a", 0, 0, 0.277], ["Ti", "3a", 0, 0, 0.4885], ["Ti", "3a", 0, 0, 0.7812], ["O", "9b", 0.0154, 0.4161, 0.0535], ["O", "9b", 0.0256, 0.6819, 0.5426]]}}, "notes_on_the_results": {"notes": ["Through its 6 O, Ca shares a face with 1 Ti, edges with 3 Mg, and corners with 9 Ti. Through its 6 O, Mg shares a face with 1 Ti, edges with 3 Ca, and corners with 9 Ti. Through its 6 O, Ti1 shares a face with 1 Mg, edges with 3 Ti, and corners with 6 Ca and 3 Mg. Through its 6 O, Ti2 shares a face with 1 Ca, edges with 3 Ti, and corners with 3 Ca and 6 Mg.", "No moments survive from a start with parallel spins.", "The band gap is indirect, from the zone-boundary point k = (0, 0.5, 1) to a point near k = (0.48, −0.03, 0.05). The least direct gap lies at the zone-boundary point k = (0.5, 0, 0.5). Here k is in the reciprocal axes of the conventional cell."]}, "run_times": {"relaxation_and_ground_state": ["The learned potential PET-MAD, first guess at the structure, which DFT may not use (10 atoms): 13 s on 4 vCPUs (Intel Xeon).", "r²SCAN single point, 2 runs (10 atoms): 12 s (98 k-points, spin-polarised) and 14 s (7×7×7 k-mesh) on 4 vCPUs (AMD EPYC).", "r²SCAN relaxation (10 atoms, 98 k-points, 6 steps): 12 s on 4 vCPUs (AMD EPYC).", "r²SCAN single point with band energies, 3 runs (10 atoms, 98 k-points): from 12 s (bands at 45 k-points) to 17 s (bands at 92 k-points) on 4 vCPUs (AMD EPYC), summing to 43 s.", "Together these used 6.3 vCPU-minutes."]}}